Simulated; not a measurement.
{"formula": "Mn3O4", "space_group": "I4_1/amd", "property": "the electronic and static permittivities, Born charges and optical vibrations at Γ", "method": {"name": "the dielectric response, starting from the crystal as relaxed in PBE0", "program": "our DFT code", "run_in": "PBE0", "as_run": ["Our DFT code calculated the response to a field and the vibrations at Γ by perturbation theory in PBE0, for the relaxed crystal, in its magnetic order and averaged over that order's domains. The force constants come from a coarser k-mesh than usual, on which soft polar vibrations come out too soft."], "by_quantity": ["birefringence: PBE0, of the electrons alone, at long wavelengths; in size", "refractive index: PBE0, of the electrons alone, at long wavelengths"], "in_general": "Perturbation theory gives the electronic permittivity and, except in most magnets, the Born charges. Where it can't take the ground state's functional, another stands in. Harmonic vibrations give the ions' part. Against measurements, r²SCAN's electronic permittivity was typically 5% off (HSE06's 2%), at worst 31% high or 66% low, and the top frequency 3%. Across 120 crystals, r²SCAN's static permittivity was typically 4% off below 20, and 21% above. Our DFT code gives the electrons' response and force constants. A repeat uses VASP. Our own scripts take slopes where runs give only forces or Berry phases, impose symmetry and sum rules, find the modes, and apply Gonze and Lee's formulas."}, "caution": "Some of these results are doubtful; see the notes after them.", "structure": {"origin_choice": 2, "cell": {"a": 5.744, "c": 9.525}, "sites": [["Mn", "4a", 0, 0.75, 0.125], ["Mn", "8d", 0, 0, 0.5], ["O", "16h", 0, 0.029, 0.2575]], "relaxed_in": "PBE0", "starting_structure": "a measured one from the Crystallography Open Database"}, "values": {"electronic_permittivity": 4.6, "static_permittivity": 11.2, "refractive_index": 2.145, "birefringence": 0.275, "lowest_optical_vibration_at_Γ_in_cm⁻¹": 126, "highest_vibration_at_Γ_without_the_longitudinal_shift_in_cm⁻¹": 677, "highest_vibration_at_Γ_with_the_longitudinal_shift_in_cm⁻¹": 726}, "notes_on_the_results": {"notes": ["Our DFT code calculated the response to a field and the vibrations at Γ by perturbation theory in PBE0, for the relaxed crystal, in its magnetic order and averaged over that order's domains. The force constants come from a coarser k-mesh than usual, on which soft polar vibrations come out too soft.", "Electronic permittivity ε∞, with the ions held: 4.99 in the plane of a and b and 3.83 along c, with a mean of 4.60. Well below the gap and above the vibrations, the mean gives a refractive index of 2.145, and the birefringence is 0.275, with the lower index for a field along c.", "Born charges in e, as means over directions: Mn1 +2.34, Mn2 +3.09 (principal values +2.27, +2.32 and +4.67), O −2.13 (principal values −2.55, −2.14 and −1.70).", "Static permittivity, with the ions free and the cell held: 10.9 in the plane of a and b and 12.0 along c, with a mean of 11.2. Of the 6.64 that the ions add to the mean, 2.31 comes from the vibration at 284 cm⁻¹ (kinetic energy 72% O and 28% Mn), 2.27 from that at 489 cm⁻¹ (67% O and 33% Mn) and 0.60 from that at 234 cm⁻¹ (52% O and 48% Mn). The lowest vibration that adds 0.1 or more is at 126 cm⁻¹ (82% Mn and 18% O), and adds 0.15. The polar vibrations' mean frequency, weighted by what each adds and taken over inverse squares, is 296 cm⁻¹.", "Optical vibrations at Γ, without the longitudinal shift, run from 126 to 677 cm⁻¹, and number 39. The lowest one's kinetic energy is 82% Mn and 18% O, and the highest one's 100% O. With the field that a long polar wave brings, the highest frequency in any direction is 726 cm⁻¹, and that vibration's kinetic energy is 70% O and 30% Mn."]}, "run_times": {"this_calculation": ["Our DFT code, PBE0 DFPT Γ-point phonons with their ground state (14 atoms, 3×3×3 k-mesh, spin-polarised): 38 min on 16 vCPUs (AMD EPYC).", "Our DFT code, PBE0 single point (14 atoms, 4×4×4 k-mesh, spin-polarised): 3.8 min on 16 vCPUs (AMD EPYC).", "Our DFT code, PBE0 DFPT permittivity and Born charges with their ground state (14 atoms, 4×4×4 k-mesh, spin-polarised): 7.1 min on 32 vCPUs (AMD EPYC).", "Together these used 15 vCPU-hours."]}}